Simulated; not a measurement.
{"formula": "Sr3RhAmO6", "space_group": "R-3c", "property": "altermagnetism and spin splitting", "method": {"name": "r²SCAN", "program": "dft", "known_error": "Its classing of a given order agreed with a second analysis for all 137 antiferromagnets in our tests, so it is as sure as the calculated order and structure."}, "notes": ["The values leave out spin–orbit coupling.", "The remaining notes are on the crystal's structure and ground state.", "Nearly all the compounds of Am from which the hull is built are copies of like elements' compounds, so a missing competing phase is likelier than usual.", "A partly filled 5f shell has several states in r²SCAN, and a calculation can end in one that is up to 0.1 eV per atom above the lowest, with another gap and another ranking of the magnetic orders. In our tests against measurement, r²SCAN bound trivalent americium too weakly, by about 0.8 eV for each Am atom, and tetravalent by 0.4. So it can make americium divalent where it really isn't.", "The moments on americium are the spins alone, without the orbital moment. In trivalent americium, the usual kind, the orbital moment cancels the spin, so americium may really have no moment.", "r²SCAN puts the filled 5f levels of americium too high and the empty ones too low, so the real gap may be much wider than r²SCAN's, as it was by 1.5 to 2 eV in our tests of three dioxides.", "The ground state's two gaps alone don't show whether spin–orbit coupling has inverted the bands.", "With spin–orbit coupling a gap in r²SCAN is usually too narrow, unless the bands are inverted, so it needn't be nearer the real one than the gap without.", "r²SCAN can choose the wrong magnetic order, or give one to a crystal that really has none."], "structure": {"cell": {"a": 9.825, "c": 11.49}, "sites": [["Sr", "18e", 0.37, 0, 0.25], ["Rh", "6b", 0, 0, 0], ["Am", "6a", 0, 0, 0.25], ["O", "36f", 0.0239, 0.1824, 0.3924]], "relaxed_in": "r²SCAN", "starting_structure": "a guess, made by putting other elements into another crystal's structure, with its cell estimated from like compounds, by learned potentials and a fit to DFT's volumes"}, "values": {"is_altermagnet": false, "largest_spin_moment_within_a_sphere_μB": 5.37}, "ground_state": {"method": "r²SCAN", "program": "dft", "energy_above_hull_meV_per_atom": 30, "magnetic_order": "antiferromagnetic"}, "notes_on_the_results": {"notes": ["In the calculated order, spins are opposed in all of the Am–Am pairs at 5.75 Å and in all at 5.99 Å. The real crystal's pattern can be another.", "It isn't an altermagnet, since an inversion takes one spin's atoms to the other's, which makes the two spins' bands the same at every k-point. None of the orders that were searched is one."]}}